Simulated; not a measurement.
{"formula": "Na3Li3CrBr8", "space_group": "C2/m", "property": "magnetic ground state among collinear orders", "method": {"name": "r²SCAN+U+rVV10 (U = 1 eV on Cr)", "program": "dft", "known_error": "On oxides and halides with a U in our tests, it told rightly whether a magnet has a net moment or is an antiferromagnet in 158 of 184, missed measured ordered moments by 0.3 μB on average, and gave an order to 10 of 11 that really have none. Its competing phases and elements may have used any of our builds. Put on one zero, their energies agreed within 0.13 meV per atom in nine of ten, but about one magnetic run in fifty ended in another state."}, "notes": ["The moments are spins alone, and a site's is that within a sphere whose radius is about 0.4 of its atom's shortest bond.", "In our tests on five chlorides and bromides, the gap in r²SCAN with a U was up to 1.5 eV too narrow.", "With a U, an order of the d orbitals can distort a crystal far more than it really does."], "caution": "Some of these results are doubtful; see the notes after them.", "values": {"magnetic_order": "ferromagnetic", "kind_of_order_is_decided_in_this_method": true, "net_moment_μB_per_formula_unit": 4.0, "magnetisation_T": 0.13, "site_moments_μB": {"Cr": 3.61}, "list_of_orders": [{"order": "parallel spins", "energy_meV_per_magnetic_atom": 0}, {"order": "spins opposed in none of the Cr–Cr pairs at 7.80 Å, none at 7.94 Å and all at 8.06 Å", "energy_meV_per_magnetic_atom": 0.6}, {"order": "spins opposed in all of the Cr–Cr pairs at 7.80 Å, half at 7.94 Å and half at 8.06 Å", "energy_meV_per_magnetic_atom": 1.0}, {"order": "spins opposed in all of the Cr–Cr pairs at 7.80 Å, half at 7.94 Å and none at 8.06 Å", "energy_meV_per_magnetic_atom": 1.1}]}, "structure": {"cell": {"a": 13.836, "b": 7.802, "c": 8.058, "beta": 124.25}, "sites": [["Na", "2a", 0, 0, 0], ["Na", "4e", 0.25, 0.25, 0], ["Li", "2d", 0, 0.5, 0.5], ["Li", "4f", 0.25, 0.25, 0.5], ["Cr", "2c", 0, 0, 0.5], ["Br", "4i", 0.2556, 0, 0.2691], ["Br", "4i", 0.2559, 0, 0.7401], ["Br", "8j", 0.0053, 0.2383, 0.2812]], "relaxed_in": "r²SCAN+U+rVV10 (U = 1 eV on Cr)", "starting_structure": "a calculated one from the Alexandria database"}, "ground_state": {"method": "r²SCAN+U+rVV10", "program": "dft", "energy_above_hull_meV_per_atom": 14}, "notes_on_the_results": {"notes": ["By their coarse meshes of k-points, the list's energies can be several meV off.", "The crystal's relaxation began in space group R-3m with 15 atoms in the primitive cell, and didn't keep that symmetry.", "This is the lowest state found from seven collinear starts. The list's distances and energies, per Cr, are from rougher runs with fewer k-points, on the structure relaxed from parallel spins. With the full k-points, and relaxed only where that promised a gain, the best other state lies 0.7 meV per Cr higher. The list leaves out further states, from +1.1 up.", "The electrons with a U may settle in several states, and this is the lowest that a search found in this cell. The orbitals with a U have less symmetry than the starting structure, and the atoms were free to follow. A run that starts from free atoms' orbitals, with high parallel spins, ends instead in a metal. That lies 10 meV per atom above the lowest state that a search of the orbitals finds, with both on a starting guess that a learned potential had relaxed and DFT hadn't."]}}